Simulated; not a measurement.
{"step": "Ti(CH3)2* → Ti(CH2)(CH3)* + H*", "face": "TiN(100)", "about": "Part of a network of reactions for the thermal atomic layer deposition of TiN on itself. The slab was cut from the crystal at rev-vdW-DF2's lattice (a = 4.230 Å), and is 6.4 Å thick, with its lowest 50% of atoms held and N and Ti outermost. In rev-vdW-DF2 it had the lowest surface energy of 6 endings with the film's own formula, of 6 low-index faces that aren't polar, each in its smallest cell. In rev-vdW-DF2's tests of this slab with Cl, CO and an adatom, a finer k-mesh than the energies' moved an energy of adsorption by up to 0.03 eV (1.4%), a wider cell (where the site was the same) by 0.010 eV (0.5%), and more held layers by 0.12 eV (6.2%), where the percentages are of those energies' mean size. Its low work function can bring the program's warning of density in the vacuum, but 7.5 Å more vacuum moved the energies of NH₃, NH₂ and Br by under 0.001 eV (0.1% of their binding). Vibrations are taken on a rigid slab, so by the reduced mass the stretch of a bond to one of its N, other than H's, can be a quarter or more too low.", "method": "Plane-wave PAW DFT in our DFT code. rev-vdW-DF2 made the structures and vibrations, from starts that learned potentials proposed, and r²SCAN+rVV10, optB88-vdW and RPBE are single points on those structures. optB88-vdW is close kin to rev-vdW-DF2, so their agreement shows little, and RPBE has no dispersion, so it binds large fragments too weakly. A star marks what is adsorbed. Each fragment is alone in its cell on a clean face, where a film that grows is crowded and rough. Energies are electronic, with no zero-point energy unless they say so. The slab is Ti48N48, with its lowest 48 atoms held, in a cell of 1.07 nm² by 22.5 Å, with a dipole correction. Its k-mesh is 2×2 shifted for structures and 3×3 for energies, which are extrapolated from a Gaussian smearing of 0.2 eV. Each energy had a search for lower electronic states. rev-vdW-DF2's also tested for a magnet, and the other methods have spin only where it found one. Wavenumbers are with the slab held still, so by the reduced mass the stretch of a bond to one of its atoms is too low, by up to about half where that atom is much the lighter. Reactants and products are each at their lowest found, and apart, from runs that aren't among those timed here. Atoms count as bonded within 1.22 times the sum of their covalent radii plus 0.1 Å, and hollows of different stacking aren't told apart.", "search": "The learned potential PET-MAD began 18 scans and 40 guesses with the bonds half made, and refined the lowest, which it also tried at 24 other places. Another learned potential climbed from 32 copies of the lowest tops. DFT tried 2 of the lowest paths, and a lower one may exist. Moves between sites and conformers are taken to be faster than the step. One calculator jumped between all these structures, which is the likely cause of any warning on its trajectory's energy.", "known_errors": ["Against 15 barriers of small molecules on Ru, Rh, Ir and NiAl, derived from measurements (three are those of functionals that match molecular beams, one of them RPBE), the mean absolute error was 0.41 eV (46% of the mean size) in rev-vdW-DF2, 0.50 (55%) in r²SCAN+rVV10, 0.35 (39%) in optB88-vdW and 0.16 (18%) in RPBE. On average rev-vdW-DF2 put the 7 from the gas 0.56 eV (77%) too low, the 5 splittings on the surface 0.29 eV (31%) too low and the 3 recombinations 0.28 eV (22%) too high. In rev-vdW-DF2, 29 differences between them of over 0.2 eV (0.87 on average) were 58% off, and 86% had the right sign. So rev-vdW-DF2 missed our pass mark (0.2 eV and 25%, with differences under 50% off and 85% right in sign). RPBE met it. Trends between faces are barely tested. No measured case had a halogen, a precursor or a large ligand, or was on Mo or a silicide.", "In all 26 whole reactions that were checked against tabulated enthalpies (of metal halides, carbonyls and RuO₄), all four methods put the way from the gaseous precursor to the film too far uphill, by a mean 1.6 to 1.9 eV a molecule (47% to 57% of the mean size). Their spread doesn't show this error, and how it's shared among the steps is unknown.", "A random 162 steps were searched again on PET-MAD alone, about three times as hard and from another seed. In rev-vdW-DF2 its top was over 0.1 eV lower (about 14% of a typical barrier) in 24, and that much higher in 11. Only 10 of the lower ones were converged saddles that lead to the products, and those were at most 0.5 eV lower.", "As a test of the program alone, VASP made r²SCAN+rVV10 single points on the same structures for 1099 steps of smaller fragments without spin. Its barriers differed from our DFT code's by a mean 0.004 eV (0.6% of their mean size), and by at most 0.03."], "outcome": "The top is a saddle that was converged on DFT's forces, with a negative curvature along its mode. DFT relaxations from its two sides gave the structures before and after it. Those could stop at 0.05 eV/Å, so either may be a shelf and no true minimum.", "top_above_the_reactants_eV": {"rev-vdW-DF2": 0.67, "r²SCAN+rVV10": 0.7, "optB88-vdW": 0.7, "RPBE": 0.71, "range": "0.04 eV, 6% of their mean size (0.03 eV without RPBE)"}, "reaction_energy_eV": {"rev-vdW-DF2": 1.03, "r²SCAN+rVV10": 0.9, "optB88-vdW": 0.94, "RPBE": 0.97, "range": "0.13 eV, 14% of their mean size (0.13 eV without RPBE)", "signs": "agree"}, "rates": {"about": "By transition-state theory, at kT/h over the highest in free energy of the top and the two sides, with no tunnelling, diffusion or count of equivalent paths. Where two fragments meet, a constant is per site, and is to be multiplied by both coverages. The adsorbate's atoms vibrate harmonically on a rigid slab, with imaginary modes and those under 50 cm⁻¹ raised to that, which understates the entropy of what is loosely bound.", "°C": [200, 300, 400], "forward": {"rev-vdW-DF2_zero_point_change_to_the_top_eV": -0.13, "rev-vdW-DF2_prefactor_over_the_top_at_300_°C_per_s": "4.5e+12", "log10_rate_constant_per_s": {"rev-vdW-DF2": [3.4, 5.1, 6.4], "r²SCAN+rVV10": [4.8, 6.3, 7.4], "optB88-vdW": [4.3, 5.9, 7.0], "RPBE": [4.0, 5.6, 6.8], "range": [1.4, 1.2, 1.0], "range_without_RPBE": [1.4, 1.2, 1.0]}}, "backward": "In every method its free energy only falls, so it's at the theory's ceiling of kT/h, about 1e13 per s."}, "in_rev-vdW-DF2": {"apart": {"Ti(CH3)2*": "Ti to 1 N and 4 Ti; C to 1 Ti (×2)", "Ti(CH2)(CH3)*": "Ti to 1 N and 4 Ti; C to 1 Ti (×2)", "H*": "H to 1 Ti"}, "along_the_path": {"before": {"eV_against_the_top_on_the_structures_mesh": -0.67, "parting_C6–H7_Å": 1.13, "bonded": "Ti to 1 N and 4 Ti; C to 1 Ti (×2)"}, "top": {"eV_against_the_top_on_the_structures_mesh": 0.0, "parting_C6–H7_Å": 1.61, "bonded": "Ti to 1 N and 4 Ti; C to 1 Ti (×2)"}, "after": {"eV_against_the_top_on_the_structures_mesh": -0.46, "parting_C6–H7_Å": 2.64, "bonded": "Ti to 1 N and 4 Ti; C to 1 Ti (×2); H to 1 Ti"}}, "at_the_top": {"bonds_to_the_slab_Å": {"Ti1–N(s)": [1.92], "Ti1–Ti(s)": [2.89, 2.9, 2.93, 3.02], "C2–Ti(s)": [2.43], "C6–Ti(s)": [2.38]}, "own_bonds_Å": {"Ti1–C2": 2.14, "C2–H3": 1.12, "C2–H4": 1.09, "C2–H5": 1.12, "Ti1–C6": 1.95, "Ti1–H7": 1.76, "Ti1–H8": 2.01, "C6–H8": 1.15, "C6–H9": 1.09}, "bader_charge_e": -0.23, "bader_charges_e": {"Ti1": 1.36, "C2": -0.55, "H3": -0.06, "H4": 0.04, "H5": -0.04, "C6": -0.66, "H7": -0.27, "H8": -0.08, "H9": 0.03}, "work_function_eV": {"clean": 3.17, "with_it": 3.23}, "d_band_centre_of_the_bonded_atoms_when_clean_eV": 0.79, "largest_move_of_a_slab_atom_Å": 0.16, "wavenumbers_cm-1": "994i 113 129 153 186 250 279 297 316 323 426 494 517 633 705 759 793 1086 1367 1375 1408 1626 2510 2731 2801 3056 3061", "structure_Å": "Ti1 0.00 0.00 1.89; C2 -2.03 -0.46 2.40; H3 -1.50 -1.29 2.94; H4 -3.10 -0.69 2.47; H5 -1.88 0.48 2.99; C6 1.77 0.70 2.30; H7 0.51 1.68 2.02; H8 1.65 -0.18 3.03; H9 2.53 1.38 2.69; Ti(s) -2.11 -0.47 -0.03; Ti(s) -0.37 2.11 -0.07; Ti(s) 2.19 0.38 -0.01; Ti(s) 0.49 -2.20 -0.12; N(s) 0.04 -0.05 -0.02"}}, "notes": ["In rev-vdW-DF2, r²SCAN+rVV10, optB88-vdW, RPBE the top lies below the reactants or the products, so the barrier is only the rise to the higher of those."], "run_times": ["a search for a fragment's poses with the learned potential PET-MAD (105 atoms): 578 s on 16 vCPUs (Intel Xeon).", "a search for a step's saddles with the learned potential PET-MAD (105 atoms): 1,265 s on 16 vCPUs (Intel Xeon).", "rev-vdW-DF2 search for a saddle and its ends in our DFT code, with the learned potential PET-MAD choosing the steps (105 atoms): 2,831 s on 16 vCPUs (Intel Xeon).", "rev-vdW-DF2 relaxation of a slab in our DFT code (96 atoms): 72 s on 16 vCPUs (Intel Xeon).", "rev-vdW-DF2 single point on a slab in our DFT code, with a search for lower electronic states, 3 runs (96 to 105 atoms): 50 to 564 s each on 16 vCPUs (AMD EPYC, Intel Xeon).", "r²SCAN+rVV10 single point on a slab in our DFT code, with a search for lower electronic states, 2 runs (96 to 105 atoms): 131 to 537 s each on 16 vCPUs (AMD EPYC, Intel Xeon).", "optB88-vdW single point on a slab in our DFT code, with a search for lower electronic states, 2 runs (96 to 105 atoms): 105 to 118 s each on 16 vCPUs (Intel Xeon).", "RPBE single point on a slab in our DFT code, with a search for lower electronic states, 2 runs (96 to 105 atoms): 47 to 116 s each on 16 vCPUs (Intel Xeon).", "searches for saddles and their ends with a learned potential, and not DFT (105 atoms): 19 s on one shared H100.", "rev-vdW-DF2 force constants of an adsorbate by finite differences in our DFT code, 2 runs (105 atoms): 490 to 513 s each on 16 vCPUs (AMD EPYC)."]}